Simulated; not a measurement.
{"material": "amorphous C₃₈Si₃₂H₃₀ at 2.002 g/cm³", "nominal_atomic_percent": {"C": 38.0, "H": 30.0, "Si": 32.0}, "how_its_cells_were_made": "Learned potentials (NEPs) cooled 6 melts of about 127 atoms (starting temperature 3400 to 3900 K) at 7.3 to 140 K/ps, at the stated density. Of several coolings of each, the amorphous one of lowest energy was annealed by the learned potential PET-MAD. The amorphous ones were 6 from the NEP fitted to PBEsol. VASP, in r²SCAN+rVV10 without spin, then relaxed each glass's atoms at 0 K. Springs hindered gas molecules from forming while it was hot. The density is an input. So fast a quench leaves far more dangling bonds than a real film has, and the composition may really crystallise or unmix.", "cell": "Number 6 of 6. One cell's values scatter about the glass's.", "atoms_in_the_cell": {"C": 48, "H": 38, "Si": 40}, "structure": {"method": "A learned potential's quench, last relaxed in r²SCAN+rVV10 by our DFT code.", "cubic_cell_side_angstrom": 11.297, "positions_angstrom": {"C": [[10.1, 10.57, 3.0], [9.35, 11.09, 9.8], [7.75, 0.61, 4.7], [8.62, 3.12, 9.7], [7.83, 7.52, 9.42], [4.7, 3.65, 5.3], [10.87, 7.45, 4.13], [5.73, 1.81, 7.93], [0.31, 8.24, 1.53], [7.8, 3.45, 5.87], [9.15, 4.17, 6.49], [2.9, 8.01, 0.21], [6.19, 4.82, 9.19], [9.0, 10.22, 8.44], [1.81, 5.58, 7.23], [7.55, 0.47, 1.33], [10.22, 6.12, 0.28], [4.71, 8.17, 8.91], [9.74, 1.46, 7.17], [9.72, 6.35, 4.36], [3.89, 6.81, 8.96], [6.44, 2.81, 2.65], [10.18, 5.7, 1.69], [0.85, 7.82, 9.02], [6.46, 9.73, 6.86], [10.34, 10.12, 5.67], [10.81, 4.85, 8.78], [6.94, 6.43, 2.97], [0.31, 3.53, 8.34], [3.7, 3.72, 9.15], [10.07, 7.3, 7.1], [8.63, 8.28, 1.95], [8.9, 8.87, 0.68], [10.91, 8.49, 9.73], [1.08, 10.72, 0.01], [4.42, 7.46, 6.05], [4.8, 4.68, 6.5], [2.1, 5.74, 2.14], [6.6, 10.24, 10.04], [1.73, 5.3, 10.4], [4.41, 5.25, 0.6], [7.6, 9.11, 4.51], [0.61, 10.68, 8.18], [2.6, 2.77, 0.59], [5.59, 2.54, 11.16], [7.31, 6.6, 6.59], [6.1, 5.59, 3.96], [7.14, 1.18, 7.84]], "H": [[0.61, 0.06, 0.77], [0.08, 2.73, 9.06], [5.09, 5.51, 3.52], [8.2, 7.08, 10.36], [1.62, 2.35, 0.34], [3.86, 7.72, 5.15], [5.14, 10.65, 4.54], [2.44, 5.19, 3.03], [11.2, 10.64, 5.21], [3.55, 1.06, 9.95], [2.47, 9.84, 2.18], [1.92, 0.01, 10.91], [2.95, 2.3, 1.51], [4.38, 2.66, 5.63], [10.21, 5.37, 4.24], [3.98, 10.16, 6.96], [0.29, 2.84, 5.54], [5.21, 1.4, 8.8], [5.92, 9.08, 2.32], [5.96, 7.83, 0.0], [9.38, 3.19, 10.48], [6.55, 6.28, 1.94], [11.09, 3.64, 11.2], [1.57, 4.92, 6.39], [7.02, 3.73, 6.6], [9.71, 10.93, 2.05], [3.79, 8.58, 11.21], [9.23, 2.11, 3.01], [10.98, 11.15, 3.28], [5.14, 1.42, 7.08], [4.1, 8.95, 9.41], [4.7, 0.64, 1.57], [1.32, 0.21, 8.08], [5.69, 10.77, 10.34], [10.23, 4.61, 1.86], [3.97, 3.94, 4.53], [2.67, 8.91, 7.29], [4.35, 7.45, 2.53]], "Si": [[6.97, 3.64, 10.43], [10.28, 10.99, 7.28], [6.51, 10.56, 5.12], [5.75, 6.12, 5.72], [3.58, 6.76, 1.46], [1.99, 4.33, 8.74], [6.4, 3.72, 4.32], [4.56, 5.31, 9.95], [5.97, 1.38, 1.27], [5.93, 3.99, 1.11], [1.73, 9.25, 1.02], [2.57, 4.61, 0.64], [8.8, 6.44, 2.74], [7.88, 1.48, 2.83], [0.46, 6.64, 2.46], [9.36, 8.35, 8.64], [8.77, 1.48, 8.86], [4.78, 8.93, 7.18], [8.97, 10.49, 4.47], [1.25, 9.01, 7.61], [3.56, 6.14, 7.15], [8.07, 10.58, 11.27], [6.28, 8.41, 9.96], [7.4, 6.02, 8.45], [9.06, 4.47, 8.42], [7.19, 10.67, 8.28], [8.08, 1.62, 6.26], [11.19, 5.01, 10.58], [0.23, 6.39, 7.95], [7.07, 8.36, 2.92], [10.39, 8.76, 2.77], [5.21, 3.68, 8.04], [3.86, 2.43, 10.5], [11.16, 10.39, 9.9], [10.43, 7.91, 0.1], [10.68, 2.99, 6.73], [9.06, 6.05, 6.09], [11.04, 8.37, 5.85], [2.28, 7.07, 9.99], [7.34, 8.34, 6.12]]}}, "density": {"method": "It's an input.", "g_per_cm3": 2.0}, "pressure": {"method": "The static pressure at that density, in r²SCAN+rVV10 by our DFT code.", "known_error": "It was within 1.5 GPa of VASP's in 19 films. It depends on the quench, and isn't a prediction of a deposited film's stress.", "gpa": -1.5}, "thermal_conductivity": {"method": "Calculated by the harmonic theory of Allen and Feldman, in r²SCAN+rVV10 without spin, by our plane-wave PAW DFT code. That relaxed the cell's atoms again at its volume, to 0.003 eV/Å, and found its force constants by perturbation theory, at 500 eV and the k-point (¼, ¼, ¼). They were interpolated to 4×4×4 wavevectors, with the long-ranged forces of the Born charges. A mode's diffusivity sums its couplings to the others by the heat flux, and we gave that sum's delta function a Gaussian's standard deviation of 1.8 meV, which is four spacings of the lower half of the modes. The modes have Bose–Einstein statistics, and the structure is frozen at every temperature. Anharmonicity, the long free paths of sound waves, any electrons' heat and a film's interfaces are left out.", "known_error": "It failed its check, and can read far too low. For 17 films of silicon nitride, silicon and carbon at room temperature, it gave a median 0.7 of the measured value, and 0.4 to 1.0 for eight in ten. It told them apart no better than one constant does. Hydrogenated silicon came out at a third of the measured value, and a bulk diamond-like carbon at under a tenth. Three carbon films read 0.8 to 1.5 at room temperature, and 0.4 to 0.9 at 100 K.", "cautions": ["Some of these results are doubtful; see the notes after them."], "at_300_k_w_per_m_k": 0.686, "along_x_y_and_z_at_300_k_w_per_m_k": [0.676, 0.65, 0.733], "by_temperature_w_per_m_k": {"100 K": 0.295, "150 K": 0.441, "200 K": 0.549, "250 K": 0.628, "300 K": 0.686, "400 K": 0.763, "500 K": 0.808, "600 K": 0.836}, "notes_on_the_results": {"cautions": ["In this cell, halving or doubling the Gaussian changes the value at 100 K by 13%."]}}, "dielectric_response": {"method": "Perturbation theory in r²SCAN+rVV10 by our DFT code, on a shifted 2×2×2 mesh, with the ions' part from the harmonic modes at Γ. One soft mode can dominate that part in a cell.", "known_error": "These weren't checked against measurements, and defect levels in a quenched cell's gap can inflate them. In 16 cells the electronic constant was a median 7% above that of a method in VASP, and the static one 11%.", "electronic_dielectric_constant": 5.03, "static_dielectric_constant": 7.03, "mean_born_charges_e": {"C": -1.7, "H": -0.17, "Si": 2.2}}, "run_times": ["r²SCAN+rVV10 relaxation, perturbation theory with a field and Allen–Feldman sums in our DFT code (126 atoms): 833 s on 16 vCPUs (AMD EPYC)."]}